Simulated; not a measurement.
{"formula": "Y2Cu2O5", "space_group": "Pna2_1", "property": "surface energy and band edges", "of": {"face": "(1 0 1)", "terminations": ["2 O, with Cu at 0.46 Å, Cu at 0.65 Å, O at 1.10 Å, O at 1.18 Å, Y at 1.33 Å, O at 1.62 Å, Y2O at 2.00 Å, O at 2.37 Å, Y at 2.67 Å and 2 O at 2.85 Å beneath it as cut", "O, with Cu at 0.42 Å, Cu at 0.62 Å, 2 O at 1.11 Å and Y at 1.29 Å beneath it as cut"]}, "method": {"name": "r²SCAN on a slab", "program": "dft"}, "notes": ["The cut parts a slightly buckled plane of atoms, and a face that ends in the whole plane can have very different values.", "The cut breaks 8.7 Cu–O (1.92 to 1.97 Å) and 5.2 Y–O (2.22 to 2.27 Å) bonds per nm², for the two new faces together.", "The slab's two sides differ, so its energy and stress are their means, and any pair of numbers is in the order of the terminations.", "The slab is bare and stoichiometric. A learned potential (PET-OMat) chose its cut and starting positions, from which r²SCAN relaxed it, with its middle held.", "The remaining notes are on the crystal's structure and ground state.", "r²SCAN can choose the wrong magnetic order, or give one to a crystal that really has none."], "caution": "Some of these results are doubtful; see the notes after them.", "values": {"mean_surface_energy_J_per_m2": null, "ionisation_energy_eV": null, "electron_affinity_eV": null}, "structure": {"cell": {"a": 10.804, "b": 3.506, "c": 12.451}, "sites": [["Y", "4a", 0.0429, 0.2203, 0], ["Y", "4a", 0.2074, 0.2194, 0.3281], ["Cu", "4a", 0.0116, 0.34, 0.7161], ["Cu", "4a", 0.2378, 0.1556, 0.6125], ["O", "4a", 0.075, 0.7264, 0.3545], ["O", "4a", 0.0725, 0.2775, 0.5666], ["O", "4a", 0.1248, 0.3467, 0.1641], ["O", "4a", 0.1754, 0.7234, 0.9743], ["O", "4a", 0.1768, 0.2164, 0.7625]], "relaxed_in": "r²SCAN", "starting_structure": "a measured one from the Crystallography Open Database", "slab": {"atoms": 108, "thickness_A": 24.5, "surface_cell": {"a": 3.51, "b": 16.49, "gamma": 90.0}}}, "ground_state": {"method": "r²SCAN", "program": "dft", "energy_above_hull_meV_per_atom": 31, "magnetic_order": "antiferromagnetic"}, "notes_on_the_results": {"notes": ["The slab, or the cell that it's set against, may not have kept the crystal's state of spins and orbitals, since the slab has under a quarter of that cell's gap. So its figures are unreliable, and none is given as a value.", "The remaining notes are on the crystal's structure and ground state.", "Without a U, the gap in r²SCAN of a compound with moments on an open d shell can be several times too narrow."], "on_the_method": {"known_error": "None applies, since it gives no value."}}, "run_times": {"this_property": ["The learned potential PET-OMat, first guess at the structure, which DFT may not use (36 atoms): 16 s on 4 vCPUs (AMD EPYC).", "The learned potential PET-OMat, screening and relaxations of candidate slabs, 4 runs: from 83 s (at most 96 atoms, 1 face) to 4.6 min (at most 200 atoms, 8 faces) on 16 vCPUs, summing to 12 min.", "r²SCAN single point, 14 runs (spin-polarised): from 36 s (36 atoms, 36 k-points) to 7.2 min (144 atoms, 12 k-points, cell with vacuum) on 16 vCPUs (AMD EPYC), summing to 42 min.", "r²SCAN single point, 3 runs (64 k-points, spin-polarised, cell with vacuum): from 6.2 min (72 atoms) to 31 min (108 atoms) on 32 vCPUs, summing to 46 min.", "r²SCAN relaxation in a fixed cell, 6 runs (spin-polarised, cell with vacuum): from 63 s (36 atoms, 10 k-points, 5 steps) to 18 min (144 atoms, 12 k-points, 5 steps) on 16 vCPUs (AMD EPYC), summing to 37 min.", "r²SCAN relaxation in a fixed cell, 2 runs (108 atoms, 33 k-points, spin-polarised, cell with vacuum): 21 min (11 steps) and 24 min (12 steps) on 32 vCPUs.", "r²SCAN single point with band energies, 3 runs (spin-polarised): from 30 s (36 atoms, 24 k-points, bands at 1 k-point) to 12 min (144 atoms, 12 k-points, bands at 14 k-points, cell with vacuum) on 16 vCPUs (AMD EPYC), summing to 19 min.", "r²SCAN single point with band energies (108 atoms, 64 k-points, bands at 29 k-points, spin-polarised, cell with vacuum): 27 min on 32 vCPUs (AMD EPYC).", "HSE06 single point with band energies (36 atoms, 24 k-points, bands at 5 k-points, spin-polarised): 2.5 min on 32 vCPUs (AMD EPYC).", "HSE06 single point (72 atoms, 6 k-points, spin-polarised, cell with vacuum): 1.7 h on 32 vCPUs (AMD EPYC).", "HSE06 single point (36 atoms, 10 k-points, spin-polarised, cell with vacuum): 66 min on 16 vCPUs (AMD EPYC).", "HSE06 single point, unfinished (72 atoms, 12 k-points, spin-polarised, cell with vacuum): 7.5 h on 32 vCPUs (AMD EPYC).", "Together these used 408 vCPU-hours.", "These runs were for 3 cuts of its faces together."]}}